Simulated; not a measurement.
{"formula": "CaPd4Ge2", "space_group": "P4_2/mnm", "property": "optical response and colour of a metal", "method": {"name": "r²SCAN", "program": "dft", "known_error": "In our tests on 21 metals, its reflectance near 633 nm missed the measured one by 4 percentage points in the median, but by 19 to 28 in copper, TiN and AuAl₂, and in an earlier test by 38 in VN."}, "notes": ["The spectrum is that of independent particles, without local fields or spin–orbit coupling. The free electrons' damping isn't calculated, but taken as 0.1 eV. The transitions between bands are smeared by 0.1 eV, and their lifetimes, which would smooth peaks and dips, are left out.", "A reflectance is a flat surface's at normal incidence, and the colour is that of its mirror reflection in daylight. They and ε are means over polarisations. The film is free-standing and has that mean ε, and the sunlight is AM1.5G. The sphere is far smaller than the wavelength, and a value for a range is a mean over photon energy.", "The lowest plasmon is taken as the first energy at which ε₁ rises through zero with an ε₂ under 2, or under 5 if that zero is sharp. The strongest peak of energy loss can lie far higher. Over 8 eV ε₁ often grazes zero, so the plasmon can be many eV wide, and another zero could have counted. Its energy hasn't been tested against measurement."], "structure": {"cell": {"a": 7.904, "c": 3.849}, "sites": [["Ca", "2a", 0, 0, 0], ["Pd", "8i", 0.1721, 0.5766, 0], ["Ge", "4f", 0.274, 0.274, 0]], "relaxed_in": "r²SCAN", "starting_structure": "a calculated one from the Open Quantum Materials Database"}, "values": {"unscreened_plasma_energy_of_free_electrons_eV": 4.45, "least_unscreened_plasma_energy_over_polarisations_eV": 4.05, "polarisation_of_plasmon_and_onset": "along c", "lowest_plasmon_eV": 12.55, "interband_onset_eV": null, "reflectance_percent": {"450 nm": 55, "550 nm": 60, "633 nm": 66, "650 nm": 66}, "permittivity_at_633_nm": {"ε1": -11, "ε2": 16}, "interband_ε2": {"0.5 eV": 62, "0.75 eV": 43, "1 eV": 38, "1.25 eV": 30, "1.5 eV": 28, "2 eV": 15, "3 eV": 8.2, "5 eV": 5.2}, "plasmonic_quality_−ε1/ε2_at_633_nm": 0.68, "colour_CIELAB": {"L*": 82, "a*": 1, "b*": 5, "C*": 6}, "sunlight_absorbed_by_an_opaque_piece_percent": 36, "daylight_through_a_10_nm_film_percent": 30, "width_of_hyperbolic_range_eV": 0.0, "absorption_of_a_small_sphere_in_water_um2_per_um3": {"400 to 700 nm": 22, "700 to 1350 nm": 4.8}, "mean_interband_ε2_from_800_to_2500_nm": 38}, "ground_state": {"method": "r²SCAN", "program": "dft", "energy_above_hull_meV_per_atom": 8, "magnetic_order": "none"}, "notes_on_the_results": {"notes": ["The free electrons' plasma energy is 4.45 eV (4.1 across c and 5.2 along c). The plasmon is given for light polarised along c, where the crystal conducts best. That polarisation's ε₁ first rises through zero at 6.14 eV, but with an ε₂ of 4.0 that is too damped to count as a plasmon. With such a loss a zero counts only if its width is under a fifth of its energy, and this one's width is 4.25 eV. The lowest zero that is sharp, or has little loss, is the plasmon at 12.55 eV.", "For light polarised along c, the ε₂ of the transitions between bands is already over 1 at 0.3 eV, the lowest energy that is looked at, so no onset is given. A clear window, in which it stays under 1 just above the plasmon, is looked for only where the plasmon lies under 5 eV.", "At 633 nm, by axis, ε is −7.9 + 16i across c and −18 + 17i along c. Depending on the polarisation, it reflects 62% across c and 74% along c, a contrast of 13 points by the unrounded values.", "The absorption of a small sphere of it in water has no strong, clear peak between 0.5 and 5 eV, but rises to 72 μm² per μm³ by 5 eV. The sphere's plasmon needs ε₁ near −3.5 and a small ε₂.", "From 5.36 eV to 6.14 eV, ε₁ is negative for one polarisation and positive for another, and that is the widest of several such stretches. But to count as hyperbolic it has to be larger in size than ε₂ in both, and no such range is 0.05 eV wide. Within that stretch it comes nearest at 5.73 eV, where ε is 0.37 + 4.7i across c and −0.38 + 4.9i along c."]}, "run_times": {"this_property": ["r²SCAN single point with independent-particle optics (14 atoms, 252 k-points, 63-point k-mesh for the optics, 235 bands, k·p interpolation between the k-points): 3.0 min on 4 vCPUs (Intel Xeon 6975P-C)."]}}